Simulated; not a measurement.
{"material": "amorphous Mg₀.₅Zr₀.₅O₀.₉₁N₀.₃₉ on GaN", "family": "amorphous insulators on GaN and silicon carbide", "design": {"channel": "GaN", "host": "Zr", "guest": "Mg", "share": 0.5, "nitrogen": 0.3}, "what": "one periodic stack of amorphous Mg₀.₅Zr₀.₅O₀.₉₁N₀.₃₉ and GaN(0001), with two interfaces", "formula": "Ga120Mg26Zr26H18N142O54", "method": "Quenched from the melt with the learned potential PET-MAD, and partly relaxed in r²SCAN with the channel's inner planes held. The barriers use this stack's line-up, HSE06 edges for the channel, and dielectric-dependent PBE0 edges for the vibrating glass. The channel is two mirrored halves, whose backs are capped with hydrogen and face each other across a gap.", "check_against_measurements": {"summary": "Barriers for holes were compared with 18 photoemission values from three groups, mostly of simple oxides on GaN. A change of insulator within one group's values was 0.63 eV off, against 1.03 eV for predicting no change, but among the metal oxides alone it was hardly better than predicting no change. Barriers for electrons failed the same check (1.6 eV off, no better than no change), and oxynitrides, the interface's own dipole and the other properties are unchecked.", "properties": {"barrier for holes": {"bar": "missed, with an error in a change of 0.63 eV, where 0.5 was allowed and predicting no change gives 1.03", "least_change_taken_as_resolved": "0.65 eV"}}, "failed": {"barrier for electrons": "an error in a change of 1.63 eV, against a bar of 0.50 and 1.60 for predicting no change"}}, "known_limit": "Against 12 measured cases on GaN and SiC, ten of this method's conduction edges were within about 0.8 eV, as often high as low. MgO's was about 3 eV too low, and that of an oxide of Al and Ti 1.5 eV too high. So a change in the barrier for electrons between insulators was no better than predicting none.", "caveats": ["By our own rule, a cell is partly crystallised if its cations' strongest Bragg peak is over half a perfect crystal's. Glassy ones have 0.15 to 0.4 of it, and some lie between.", "The hybrid's gaps of these glasses can miss those of real films by about 2 eV either way. Silica's is 9.9 eV against a measured 8.9 (Afanas'ev and Stesmans, 2000), and MgO's barriers on GaN are 2.3 eV for holes and 0.1 for electrons, against a measured 1.2 and 2.8 (Supardan and colleagues, 2019)."], "why_null": "On GaN, this method put the conduction edge about 3 eV too low for MgO, and 1.5 eV too high for an oxide of Al and Ti, so it gives no barrier for electrons for insulators like those.", "against_photoemission": "This very pair wasn't compared. In the check's MgO on GaN, the insulator's conduction edge over the channel's valence edge is 2.91 eV below one group's measured value, and the barrier for holes is 1.12 eV above one group's measured value. In the check's ZrO₂ on GaN, the insulator's conduction edge over the channel's valence edge is 0.32 eV below one group's measured value, and the barrier for holes is 0.75 eV above one group's measured value. Nitrogen moves the valence edge, and this design may miss by another amount.", "quench_ps": 13.8, "partly_crystallised": false, "strongest_bragg_peak_of_the_cations": 0.321, "barriers_ev": {"electrons": null, "holes": 0.456}, "r2scan_gap_at_one_k_point_ev": 1.702, "largest_force_left_ev_angstrom": 0.132, "structure_from_learned_potential": {"lattice_angstrom": [[9.567, 5.524, 0.0], [-9.567, 5.524, 0.0], [0.0, 0.0, 47.188]], "sites_fractional": [["Ga", 0.0024, 0.5058, 0.5936], ["Ga", 0.1684, 0.8424, 0.5937], ["Ga", 0.0027, 0.0094, 0.5944], ["Ga", 0.1709, 0.3427, 0.5954], ["Ga", 0.3372, 0.6772, 0.5949], ["Ga", 0.3381, 0.1765, 0.5936], ["Ga", 0.5017, 0.5094, 0.5936], ["Ga", 0.6706, 0.8438, 0.5962], ["Ga", 0.5028, 0.0078, 0.5947], ["Ga", 0.6694, 0.3417, 0.5933], ["Ga", 0.8344, 0.6761, 0.5933], ["Ga", 0.8371, 0.1754, 0.595], ["N", 0.1687, 0.6743, 0.5817], ["N", 0.3371, 0.0072, 0.5806], ["N", 0.1697, 0.175, 0.581], ["N", 0.3342, 0.5089, 0.5806], ["N", 0.5045, 0.8424, 0.5815], ["N", 0.5045, 0.3426, 0.5799], ["N", 0.669, 0.6774, 0.5808], ["N", 0.8354, 0.0082, 0.5813], ["N", 0.6696, 0.1739, 0.5815], ["N", 0.8361, 0.5084, 0.5809], ["N", 0.0017, 0.8416, 0.5807], ["N", 0.0026, 0.3394, 0.5808], ["Ga", 0.1674, 0.6676, 0.5397], ["Ga", 0.3342, 0.001, 0.5394], ["Ga", 0.1669, 0.1678, 0.5396], ["Ga", 0.333, 0.5008, 0.5396], ["Ga", 0.5009, 0.8343, 0.5399], ["Ga", 0.5005, 0.3344, 0.539], ["Ga", 0.6667, 0.6683, 0.5395], ["Ga", 0.8333, 0.0006, 0.5398], ["Ga", 0.6671, 0.1672, 0.5397], ["Ga", 0.8337, 0.501, 0.5393], ["Ga", 0.0003, 0.8346, 0.5393], ["Ga", 0.0005, 0.3335, 0.5396], ["N", 0.0, 0.5, 0.526], ["N", 0.1667, 0.8333, 0.526], ["N", 0.0, 0.0, 0.526], ["N", 0.1667, 0.3333, 0.526], ["N", 0.3333, 0.6667, 0.526], ["N", 0.3333, 0.1667, 0.526], ["N", 0.5, 0.5, 0.526], ["N", 0.6667, 0.8333, 0.526], ["N", 0.5, 0.0, 0.526], ["N", 0.6667, 0.3333, 0.526], ["N", 0.8333, 0.6667, 0.526], ["N", 0.8333, 0.1667, 0.526], ["Ga", 0.0, 0.5, 0.4845], ["Ga", 0.1667, 0.8333, 0.4845], ["Ga", 0.0, 0.0, 0.4845], ["Ga", 0.1667, 0.3333, 0.4845], ["Ga", 0.3333, 0.6667, 0.4845], ["Ga", 0.3333, 0.1667, 0.4845], ["Ga", 0.5, 0.5, 0.4845], ["Ga", 0.6667, 0.8333, 0.4845], ["Ga", 0.5, 0.0, 0.4845], ["Ga", 0.6667, 0.3333, 0.4845], ["Ga", 0.8333, 0.6667, 0.4845], ["Ga", 0.8333, 0.1667, 0.4845], ["N", 0.1667, 0.6667, 0.471], ["N", 0.3333, 1.0, 0.471], ["N", 0.1667, 0.1667, 0.471], ["N", 0.3333, 0.5, 0.471], ["N", 0.5, 0.8333, 0.471], ["N", 0.5, 0.3333, 0.471], ["N", 0.6667, 0.6667, 0.471], ["N", 0.8333, 1.0, 0.471], ["N", 0.6667, 0.1667, 0.471], ["N", 0.8333, 0.5, 0.471], ["N", 0.0, 0.8333, 0.471], ["N", 1.0, 0.3333, 0.471], ["Ga", 0.1667, 0.6667, 0.4295], ["Ga", 0.3333, 1.0, 0.4295], ["Ga", 0.1667, 0.1667, 0.4295], ["Ga", 0.3333, 0.5, 0.4295], ["Ga", 0.5, 0.8333, 0.4295], ["Ga", 0.5, 0.3333, 0.4295], ["Ga", 0.6667, 0.6667, 0.4295], ["Ga", 0.8333, 1.0, 0.4295], ["Ga", 0.6667, 0.1667, 0.4295], ["Ga", 0.8333, 0.5, 0.4295], ["Ga", 0.0, 0.8333, 0.4295], ["Ga", 1.0, 0.3333, 0.4295], ["N", 0.0, 0.5, 0.4159], ["N", 0.1667, 0.8333, 0.4159], ["N", 0.0, 0.0, 0.4159], ["N", 0.1667, 0.3333, 0.4159], ["N", 0.3333, 0.6667, 0.4159], ["N", 0.3333, 0.1667, 0.4159], ["N", 0.5, 0.5, 0.4159], ["N", 0.6667, 0.8333, 0.4159], ["N", 0.5, 0.0, 0.4159], ["N", 0.6667, 0.3333, 0.4159], ["N", 0.8333, 0.6667, 0.4159], ["N", 0.8333, 0.1667, 0.4159], ["Ga", 0.0, 0.5, 0.3744], ["Ga", 0.1667, 0.8333, 0.3744], ["Ga", 0.0, 0.0, 0.3744], ["Ga", 0.1667, 0.3333, 0.3744], ["Ga", 0.3333, 0.6667, 0.3744], ["Ga", 0.3333, 0.1667, 0.3744], ["Ga", 0.5, 0.5, 0.3744], ["Ga", 0.6667, 0.8333, 0.3744], ["Ga", 0.5, 0.0, 0.3744], ["Ga", 0.6667, 0.3333, 0.3744], ["Ga", 0.8333, 0.6667, 0.3744], ["Ga", 0.8333, 0.1667, 0.3744], ["N", 0.1667, 0.6667, 0.3609], ["N", 0.3333, 1.0, 0.3609], ["N", 0.1667, 0.1667, 0.3609], ["N", 0.3333, 0.5, 0.3609], ["N", 0.5, 0.8333, 0.3609], ["N", 0.5, 0.3333, 0.3609], ["N", 0.6667, 0.6667, 0.3609], ["N", 0.8333, 1.0, 0.3609], ["N", 0.6667, 0.1667, 0.3609], ["N", 0.8333, 0.5, 0.3609], ["N", 0.0, 0.8333, 0.3609], ["N", 1.0, 0.3333, 0.3609], ["H", 0.3333, 1.0, 0.3393], ["H", 0.1667, 0.1667, 0.3393], ["H", 0.3333, 0.5, 0.3393], ["H", 0.5, 0.8333, 0.3393], ["H", 0.6667, 0.6667, 0.3393], ["H", 0.6667, 0.1667, 0.3393], ["H", 0.8333, 0.5, 0.3393], ["H", 0.0, 0.8333, 0.3393], ["H", 1.0, 0.3333, 0.3393], ["Ga", 0.9978, 0.502, 0.998], ["Ga", 0.1679, 0.8355, 0.0019], ["Ga", 0.9988, 0.9957, 0.9972], ["Ga", 0.1721, 0.3286, 0.0006], ["Ga", 0.3254, 0.6563, 0.0002], ["Ga", 0.3392, 0.1681, 0.998], ["Ga", 0.5056, 0.5006, 0.9994], ["Ga", 0.6712, 0.8343, 0.9995], ["Ga", 0.4999, 0.9954, 0.0001], ["Ga", 0.6676, 0.3305, 0.9976], ["Ga", 0.8381, 0.664, 0.0013], ["Ga", 0.8362, 0.1678, 0.0081], ["N", 0.1651, 0.665, 0.0138], ["N", 0.338, 0.0017, 0.0138], ["N", 0.1681, 0.1613, 0.0131], ["N", 0.3361, 0.4968, 0.0138], ["N", 0.4986, 0.8262, 0.0123], ["N", 0.5033, 0.3327, 0.0135], ["N", 0.6712, 0.6693, 0.0133], ["N", 0.8334, 0.9989, 0.0145], ["N", 0.6656, 0.1622, 0.0138], ["N", 0.832, 0.4943, 0.0139], ["N", 0.0013, 0.8346, 0.0146], ["N", 0.0049, 0.3359, 0.0131], ["Ga", 0.1664, 0.6665, 0.055], ["Ga", 0.3339, 0.001, 0.0549], ["Ga", 0.1671, 0.1651, 0.0543], ["Ga", 0.3345, 0.4998, 0.055], ["Ga", 0.4998, 0.8322, 0.0544], ["Ga", 0.5002, 0.333, 0.0544], ["Ga", 0.6671, 0.6666, 0.0547], ["Ga", 0.8337, 0.9978, 0.0559], ["Ga", 0.6644, 0.1667, 0.0557], ["Ga", 0.8329, 0.4988, 0.0548], ["Ga", 0.0001, 0.8339, 0.0552], ["Ga", 0.003, 0.3363, 0.0556], ["N", 0.0, 0.5, 0.0686], ["N", 0.1667, 0.8333, 0.0686], ["N", 0.0, 0.0, 0.0686], ["N", 0.1667, 0.3333, 0.0686], ["N", 0.3333, 0.6667, 0.0686], ["N", 0.3333, 0.1667, 0.0686], ["N", 0.5, 0.5, 0.0686], ["N", 0.6667, 0.8333, 0.0686], ["N", 0.5, 0.0, 0.0686], ["N", 0.6667, 0.3333, 0.0686], ["N", 0.8333, 0.6667, 0.0686], ["N", 0.8333, 0.1667, 0.0686], ["Ga", 0.0, 0.5, 0.1101], ["Ga", 0.1667, 0.8333, 0.1101], ["Ga", 0.0, 0.0, 0.1101], ["Ga", 0.1667, 0.3333, 0.1101], ["Ga", 0.3333, 0.6667, 0.1101], ["Ga", 0.3333, 0.1667, 0.1101], ["Ga", 0.5, 0.5, 0.1101], ["Ga", 0.6667, 0.8333, 0.1101], ["Ga", 0.5, 0.0, 0.1101], ["Ga", 0.6667, 0.3333, 0.1101], ["Ga", 0.8333, 0.6667, 0.1101], ["Ga", 0.8333, 0.1667, 0.1101], ["N", 0.1667, 0.6667, 0.1236], ["N", 0.3333, 1.0, 0.1236], ["N", 0.1667, 0.1667, 0.1236], ["N", 0.3333, 0.5, 0.1236], ["N", 0.5, 0.8333, 0.1236], ["N", 0.5, 0.3333, 0.1236], ["N", 0.6667, 0.6667, 0.1236], ["N", 0.8333, 1.0, 0.1236], ["N", 0.6667, 0.1667, 0.1236], ["N", 0.8333, 0.5, 0.1236], ["N", 0.0, 0.8333, 0.1236], ["N", 1.0, 0.3333, 0.1236], ["Ga", 0.1667, 0.6667, 0.1651], ["Ga", 0.3333, 1.0, 0.1651], ["Ga", 0.1667, 0.1667, 0.1651], ["Ga", 0.3333, 0.5, 0.1651], ["Ga", 0.5, 0.8333, 0.1651], ["Ga", 0.5, 0.3333, 0.1651], ["Ga", 0.6667, 0.6667, 0.1651], ["Ga", 0.8333, 1.0, 0.1651], ["Ga", 0.6667, 0.1667, 0.1651], ["Ga", 0.8333, 0.5, 0.1651], ["Ga", 0.0, 0.8333, 0.1651], ["Ga", 1.0, 0.3333, 0.1651], ["N", 0.0, 0.5, 0.1787], ["N", 0.1667, 0.8333, 0.1787], ["N", 0.0, 0.0, 0.1787], ["N", 0.1667, 0.3333, 0.1787], ["N", 0.3333, 0.6667, 0.1787], ["N", 0.3333, 0.1667, 0.1787], ["N", 0.5, 0.5, 0.1787], ["N", 0.6667, 0.8333, 0.1787], ["N", 0.5, 0.0, 0.1787], ["N", 0.6667, 0.3333, 0.1787], ["N", 0.8333, 0.6667, 0.1787], ["N", 0.8333, 0.1667, 0.1787], ["Ga", 0.0, 0.5, 0.2202], ["Ga", 0.1667, 0.8333, 0.2202], ["Ga", 0.0, 0.0, 0.2202], ["Ga", 0.1667, 0.3333, 0.2202], ["Ga", 0.3333, 0.6667, 0.2202], ["Ga", 0.3333, 0.1667, 0.2202], ["Ga", 0.5, 0.5, 0.2202], ["Ga", 0.6667, 0.8333, 0.2202], ["Ga", 0.5, 0.0, 0.2202], ["Ga", 0.6667, 0.3333, 0.2202], ["Ga", 0.8333, 0.6667, 0.2202], ["Ga", 0.8333, 0.1667, 0.2202], ["N", 0.1667, 0.6667, 0.2337], ["N", 0.3333, 1.0, 0.2337], ["N", 0.1667, 0.1667, 0.2337], ["N", 0.3333, 0.5, 0.2337], ["N", 0.5, 0.8333, 0.2337], ["N", 0.5, 0.3333, 0.2337], ["N", 0.6667, 0.6667, 0.2337], ["N", 0.8333, 1.0, 0.2337], ["N", 0.6667, 0.1667, 0.2337], ["N", 0.8333, 0.5, 0.2337], ["N", 0.0, 0.8333, 0.2337], ["N", 1.0, 0.3333, 0.2337], ["H", 0.3333, 1.0, 0.2553], ["H", 0.1667, 0.1667, 0.2553], ["H", 0.3333, 0.5, 0.2553], ["H", 0.5, 0.8333, 0.2553], ["H", 0.6667, 0.6667, 0.2553], ["H", 0.6667, 0.1667, 0.2553], ["H", 0.8333, 0.5, 0.2553], ["H", 0.0, 0.8333, 0.2553], ["H", 1.0, 0.3333, 0.2553], ["N", 0.2323, 0.9454, 0.8052], ["Mg", 0.1827, 0.6968, 0.6948], ["N", 0.9984, 0.4039, 0.7436], ["O", 0.1717, 0.2286, 0.7286], ["N", 0.3602, 0.0718, 0.739], ["N", 0.8193, 0.6677, 0.8066], ["O", 0.5571, 0.6411, 0.844], ["Mg", 0.9967, 0.061, 0.7117], ["Zr", 0.8165, 0.3623, 0.9293], ["N", 0.0043, 0.513, 0.9579], ["Mg", 0.8938, 0.1901, 0.8896], ["O", 0.184, 0.329, 0.961], ["Mg", 0.8441, 0.0564, 0.9424], ["O", 0.9654, 0.179, 0.6839], ["Zr", 0.8502, 0.2592, 0.7679], ["O", 0.825, 0.352, 0.6828], ["Zr", 0.3508, 0.002, 0.9383], ["N", 0.3474, 0.1696, 0.9574], ["Mg", 0.8449, 0.0195, 0.6553], ["Mg", 0.525, 0.2409, 0.7586], ["Zr", 0.4997, 0.735, 0.7598], ["O", 0.1881, 0.4832, 0.8288], ["Zr", 0.9592, 0.0473, 0.7758], ["Mg", 0.5998, 0.2578, 0.879], ["N", 0.0094, 0.697, 0.6793], ["Mg", 0.1784, 0.4155, 0.725], ["Zr", 0.5397, 0.5597, 0.7108], ["O", 0.1962, 0.062, 0.6821], ["O", 0.3603, 0.8794, 0.6854], ["N", 0.5201, 0.3017, 0.7973], ["O", 0.7667, 0.2548, 0.8898], ["Zr", 0.0309, 0.7811, 0.8234], ["Mg", 0.6736, 0.1839, 0.655], ["Zr", 0.3502, 0.5408, 0.6569], ["N", 0.0178, 0.6406, 0.8506], ["O", 0.9396, 0.8845, 0.8463], ["Mg", 0.5081, 0.4638, 0.864], ["O", 0.8286, 0.5803, 0.7414], ["Mg", 0.5177, 0.8568, 0.6585], ["O", 0.1748, 0.8507, 0.9627], ["O", 0.4927, 0.1815, 0.6839], ["Zr", 0.7091, 0.4464, 0.8126], ["O", 0.83, 0.9952, 0.9019], ["O", 0.8782, 0.1066, 0.7429], ["O", 0.1705, 0.8707, 0.6327], ["N", 0.23, 0.8213, 0.9066], ["O", 0.4466, 0.1224, 0.8499], ["O", 0.4675, 0.1098, 0.9059], ["Zr", 0.1252, 0.2785, 0.8271], ["Zr", 0.9737, 0.949, 0.89], ["Mg", 0.3138, 0.8165, 0.8111], ["O", 0.8943, 0.8821, 0.6873], ["Zr", 0.5219, 0.3581, 0.9369], ["O", 0.0016, 0.0164, 0.6339], ["Zr", 0.1712, 0.6544, 0.8813], ["O", 0.8376, 0.6864, 0.6331], ["Mg", 0.4862, 0.794, 0.9503], ["O", 0.3557, 0.6975, 0.6342], ["O", 0.5176, 0.365, 0.7299], ["O", 0.8368, 0.1822, 0.635], ["O", 0.2136, 0.5041, 0.8986], ["O", 0.943, 0.2614, 0.9298], ["O", 0.6502, 0.6982, 0.743], ["O", 0.0438, 0.2108, 0.8643], ["O", 0.6813, 0.8603, 0.636], ["Mg", 0.1709, 0.1771, 0.6501], ["O", 0.3368, 0.7792, 0.852], ["N", 0.8576, 0.4132, 0.7942], ["Zr", 0.9964, 0.5743, 0.7591], ["O", 0.9857, 0.492, 0.6332], ["N", 0.5134, 0.6807, 0.6827], ["N", 0.1691, 0.3524, 0.6358], ["O", 0.4995, 0.8945, 0.7432], ["Mg", 0.3775, 0.9625, 0.8758], ["Zr", 0.1886, 0.9183, 0.7595], ["Zr", 0.7456, 0.7825, 0.8269], ["O", 0.4276, 0.3807, 0.9003], ["Zr", 0.9312, 0.7483, 0.7121], ["O", 0.6564, 0.0454, 0.6865], ["N", 0.9994, 0.912, 0.7494], ["O", 0.985, 0.548, 0.9055], ["Zr", 0.8535, 0.5351, 0.6583], ["N", 0.7747, 0.8908, 0.7914], ["O", 0.4819, 0.9615, 0.9607], ["Mg", 0.6746, 0.6923, 0.6544], ["O", 0.1485, 0.1415, 0.8009], ["N", 0.5038, 0.5177, 0.6333], ["O", 0.1529, 0.1048, 0.9048], ["Zr", 0.3256, 0.207, 0.7127], ["O", 0.8655, 0.6751, 0.963], ["N", 0.6923, 0.5372, 0.6844], ["Mg", 0.8229, 0.1941, 0.7081], ["N", 0.6659, 0.3034, 0.9587], ["Mg", 0.0026, 0.8559, 0.6528], ["Zr", 0.1428, 0.4597, 0.9395], ["Zr", 0.0139, 0.352, 0.6582], ["O", 0.5044, 0.0169, 0.6351], ["O", 0.6753, 0.3501, 0.6339], ["O", 0.3143, 0.633, 0.9604], ["Zr", 0.3507, 0.1638, 0.8197], ["O", 0.3765, 0.3809, 0.6844], ["O", 0.5323, 0.5067, 0.961], ["O", 0.1129, 0.6788, 0.7943], ["Mg", 0.0317, 0.5119, 0.8203], ["N", 0.9717, 0.9967, 0.9585], ["O", 0.6805, 0.2195, 0.7378], ["Zr", 0.331, 0.0148, 0.6551], ["O", 0.425, 0.7341, 0.7979], ["N", 0.3513, 0.1882, 0.6335], ["O", 0.6726, 0.441, 0.8542], ["Mg", 0.2377, 0.2857, 0.8859], ["O", 0.3172, 0.311, 0.8444], ["O", 0.3688, 0.5626, 0.7389], ["N", 0.1214, 0.7463, 0.7339], ["O", 0.6769, 0.8521, 0.959], ["O", 0.9564, 0.2143, 0.7986], ["N", 0.9085, 0.7626, 0.9076], ["Mg", 0.8042, 0.7375, 0.7672], ["Zr", 0.5113, 0.3619, 0.6538], ["Mg", 0.7054, 0.3957, 0.7136], ["O", 0.1719, 0.5046, 0.6859], ["Mg", 0.8153, 0.7979, 0.9443], ["O", 0.6941, 0.4342, 0.9093], ["Zr", 0.0269, 0.7069, 0.9362], ["Mg", 0.8422, 0.572, 0.8825], ["Zr", 0.4978, 0.0208, 0.7137], ["Mg", 0.3846, 0.6393, 0.8345], ["Mg", 0.1587, 0.1477, 0.9458]]}, "structure_after_r2scan": {"lattice_angstrom": [[9.567, 5.524, 0.0], [-9.567, 5.524, 0.0], [0.0, 0.0, 47.188]], "sites_fractional": [["Ga", 0.0021, 0.5039, 0.5942], ["Ga", 0.1672, 0.8396, 0.5939], ["Ga", 0.0017, 0.0069, 0.5944], ["Ga", 0.1695, 0.3402, 0.5956], ["Ga", 0.3369, 0.6749, 0.5946], ["Ga", 0.3373, 0.1734, 0.5937], ["Ga", 0.5014, 0.5071, 0.5939], ["Ga", 0.6697, 0.8414, 0.5961], ["Ga", 0.5022, 0.0054, 0.5945], ["Ga", 0.6695, 0.34, 0.5935], ["Ga", 0.8345, 0.6742, 0.5937], ["Ga", 0.8362, 0.173, 0.5953], ["N", 0.1679, 0.6721, 0.5816], ["N", 0.3361, 0.0042, 0.5806], ["N", 0.1691, 0.1729, 0.581], ["N", 0.3338, 0.5067, 0.5807], ["N", 0.504, 0.8405, 0.5813], ["N", 0.5044, 0.3404, 0.5801], ["N", 0.6692, 0.6755, 0.581], ["N", 0.8348, 0.0065, 0.5813], ["N", 0.6691, 0.1723, 0.5815], ["N", 0.8364, 0.5069, 0.5811], ["N", 0.0013, 0.8397, 0.5807], ["N", 0.0015, 0.3378, 0.581], ["Ga", 0.167, 0.6673, 0.5398], ["Ga", 0.334, 0.0006, 0.5395], ["Ga", 0.1668, 0.1677, 0.5398], ["Ga", 0.3329, 0.5004, 0.5397], ["Ga", 0.501, 0.8342, 0.5399], ["Ga", 0.5005, 0.3343, 0.5392], ["Ga", 0.6669, 0.6682, 0.5397], ["Ga", 0.8332, 0.0006, 0.54], ["Ga", 0.6671, 0.1671, 0.5398], ["Ga", 0.8338, 0.501, 0.5395], ["Ga", 0.0002, 0.8344, 0.5395], ["Ga", 0.0004, 0.3334, 0.5398], ["N", 0.0, 0.5, 0.526], ["N", 0.1667, 0.8333, 0.526], ["N", 0.0, 0.0, 0.526], ["N", 0.1667, 0.3333, 0.526], ["N", 0.3333, 0.6667, 0.526], ["N", 0.3333, 0.1667, 0.526], ["N", 0.5, 0.5, 0.526], ["N", 0.6667, 0.8333, 0.526], ["N", 0.5, 0.0, 0.526], ["N", 0.6667, 0.3333, 0.526], ["N", 0.8333, 0.6667, 0.526], ["N", 0.8333, 0.1667, 0.526], ["Ga", 0.0, 0.5, 0.4845], ["Ga", 0.1667, 0.8333, 0.4845], ["Ga", 0.0, 0.0, 0.4845], ["Ga", 0.1667, 0.3333, 0.4845], ["Ga", 0.3333, 0.6667, 0.4845], ["Ga", 0.3333, 0.1667, 0.4845], ["Ga", 0.5, 0.5, 0.4845], ["Ga", 0.6667, 0.8333, 0.4845], ["Ga", 0.5, 0.0, 0.4845], ["Ga", 0.6667, 0.3333, 0.4845], ["Ga", 0.8333, 0.6667, 0.4845], ["Ga", 0.8333, 0.1667, 0.4845], ["N", 0.1667, 0.6667, 0.471], ["N", 0.3333, 1.0, 0.471], ["N", 0.1667, 0.1667, 0.471], ["N", 0.3333, 0.5, 0.471], ["N", 0.5, 0.8333, 0.471], ["N", 0.5, 0.3333, 0.471], ["N", 0.6667, 0.6667, 0.471], ["N", 0.8333, 1.0, 0.471], ["N", 0.6667, 0.1667, 0.471], ["N", 0.8333, 0.5, 0.471], ["N", 0.0, 0.8333, 0.471], ["N", 1.0, 0.3333, 0.471], ["Ga", 0.1667, 0.6667, 0.4295], ["Ga", 0.3333, 1.0, 0.4295], ["Ga", 0.1667, 0.1667, 0.4295], ["Ga", 0.3333, 0.5, 0.4295], ["Ga", 0.5, 0.8333, 0.4295], ["Ga", 0.5, 0.3333, 0.4295], ["Ga", 0.6667, 0.6667, 0.4295], ["Ga", 0.8333, 1.0, 0.4295], ["Ga", 0.6667, 0.1667, 0.4295], ["Ga", 0.8333, 0.5, 0.4295], ["Ga", 0.0, 0.8333, 0.4295], ["Ga", 1.0, 0.3333, 0.4295], ["N", 0.0, 0.5, 0.4159], ["N", 0.1667, 0.8333, 0.4159], ["N", 0.0, 0.0, 0.4159], ["N", 0.1667, 0.3333, 0.4159], ["N", 0.3333, 0.6667, 0.4159], ["N", 0.3333, 0.1667, 0.4159], ["N", 0.5, 0.5, 0.4159], ["N", 0.6667, 0.8333, 0.4159], ["N", 0.5, 0.0, 0.4159], ["N", 0.6667, 0.3333, 0.4159], ["N", 0.8333, 0.6667, 0.4159], ["N", 0.8333, 0.1667, 0.4159], ["Ga", 0.0, 0.5, 0.3744], ["Ga", 0.1667, 0.8333, 0.3744], ["Ga", 0.0, 0.0, 0.3744], ["Ga", 0.1667, 0.3333, 0.3744], ["Ga", 0.3333, 0.6667, 0.3744], ["Ga", 0.3333, 0.1667, 0.3744], ["Ga", 0.5, 0.5, 0.3744], ["Ga", 0.6667, 0.8333, 0.3744], ["Ga", 0.5, 0.0, 0.3744], ["Ga", 0.6667, 0.3333, 0.3744], ["Ga", 0.8333, 0.6667, 0.3744], ["Ga", 0.8333, 0.1667, 0.3744], ["N", 0.1667, 0.6667, 0.3609], ["N", 0.3333, 1.0, 0.3609], ["N", 0.1667, 0.1667, 0.3609], ["N", 0.3333, 0.5, 0.3609], ["N", 0.5, 0.8333, 0.3609], ["N", 0.5, 0.3333, 0.3609], ["N", 0.6667, 0.6667, 0.3609], ["N", 0.8333, 1.0, 0.3609], ["N", 0.6667, 0.1667, 0.3609], ["N", 0.8333, 0.5, 0.3609], ["N", 0.0, 0.8333, 0.3609], ["N", 1.0, 0.3333, 0.3609], ["H", 0.3333, 1.0, 0.3393], ["H", 0.1667, 0.1667, 0.3393], ["H", 0.3333, 0.5, 0.3393], ["H", 0.5, 0.8333, 0.3393], ["H", 0.6667, 0.6667, 0.3393], ["H", 0.6667, 0.1667, 0.3393], ["H", 0.8333, 0.5, 0.3393], ["H", 0.0, 0.8333, 0.3393], ["H", 1.0, 0.3333, 0.3393], ["Ga", 0.9938, 0.4975, 0.9979], ["Ga", 0.1637, 0.8304, 0.0016], ["Ga", 0.9929, 0.989, 0.9972], ["Ga", 0.1685, 0.3228, 0.0004], ["Ga", 0.3212, 0.6512, 0.0003], ["Ga", 0.3348, 0.1623, 0.9974], ["Ga", 0.5019, 0.4965, 0.999], ["Ga", 0.666, 0.8299, 0.9997], ["Ga", 0.4946, 0.9902, 0.9997], ["Ga", 0.6641, 0.326, 0.9975], ["Ga", 0.8342, 0.6593, 0.0017], ["Ga", 0.8331, 0.1642, 0.0079], ["N", 0.1618, 0.661, 0.0137], ["N", 0.3337, 0.9969, 0.0136], ["N", 0.1643, 0.1559, 0.0129], ["N", 0.3328, 0.4921, 0.0136], ["N", 0.494, 0.8221, 0.0125], ["N", 0.4992, 0.3287, 0.013], ["N", 0.6672, 0.665, 0.0132], ["N", 0.8292, 0.9948, 0.0144], ["N", 0.6615, 0.1574, 0.0136], ["N", 0.8285, 0.4898, 0.0141], ["N", 0.9979, 0.8293, 0.0147], ["N", 0.0026, 0.3322, 0.0131], ["Ga", 0.1659, 0.6662, 0.0548], ["Ga", 0.3333, 0.0005, 0.0547], ["Ga", 0.1668, 0.1644, 0.0541], ["Ga", 0.3341, 0.4991, 0.0548], ["Ga", 0.4992, 0.8318, 0.0544], ["Ga", 0.4995, 0.3325, 0.0541], ["Ga", 0.6665, 0.6661, 0.0547], ["Ga", 0.8333, 0.9974, 0.0558], ["Ga", 0.6638, 0.166, 0.0554], ["Ga", 0.8326, 0.4984, 0.0548], ["Ga", 0.9999, 0.8334, 0.0551], ["Ga", 0.0027, 0.336, 0.0553], ["N", 0.0, 0.5, 0.0686], ["N", 0.1667, 0.8333, 0.0686], ["N", 0.0, 0.0, 0.0686], ["N", 0.1667, 0.3333, 0.0686], ["N", 0.3333, 0.6667, 0.0686], ["N", 0.3333, 0.1667, 0.0686], ["N", 0.5, 0.5, 0.0686], ["N", 0.6667, 0.8333, 0.0686], ["N", 0.5, 0.0, 0.0686], ["N", 0.6667, 0.3333, 0.0686], ["N", 0.8333, 0.6667, 0.0686], ["N", 0.8333, 0.1667, 0.0686], ["Ga", 0.0, 0.5, 0.1101], ["Ga", 0.1667, 0.8333, 0.1101], ["Ga", 0.0, 0.0, 0.1101], ["Ga", 0.1667, 0.3333, 0.1101], ["Ga", 0.3333, 0.6667, 0.1101], ["Ga", 0.3333, 0.1667, 0.1101], ["Ga", 0.5, 0.5, 0.1101], ["Ga", 0.6667, 0.8333, 0.1101], ["Ga", 0.5, 0.0, 0.1101], ["Ga", 0.6667, 0.3333, 0.1101], ["Ga", 0.8333, 0.6667, 0.1101], ["Ga", 0.8333, 0.1667, 0.1101], ["N", 0.1667, 0.6667, 0.1236], ["N", 0.3333, 1.0, 0.1236], ["N", 0.1667, 0.1667, 0.1236], ["N", 0.3333, 0.5, 0.1236], ["N", 0.5, 0.8333, 0.1236], ["N", 0.5, 0.3333, 0.1236], ["N", 0.6667, 0.6667, 0.1236], ["N", 0.8333, 1.0, 0.1236], ["N", 0.6667, 0.1667, 0.1236], ["N", 0.8333, 0.5, 0.1236], ["N", 0.0, 0.8333, 0.1236], ["N", 1.0, 0.3333, 0.1236], ["Ga", 0.1667, 0.6667, 0.1651], ["Ga", 0.3333, 1.0, 0.1651], ["Ga", 0.1667, 0.1667, 0.1651], ["Ga", 0.3333, 0.5, 0.1651], ["Ga", 0.5, 0.8333, 0.1651], ["Ga", 0.5, 0.3333, 0.1651], ["Ga", 0.6667, 0.6667, 0.1651], ["Ga", 0.8333, 1.0, 0.1651], ["Ga", 0.6667, 0.1667, 0.1651], ["Ga", 0.8333, 0.5, 0.1651], ["Ga", 0.0, 0.8333, 0.1651], ["Ga", 1.0, 0.3333, 0.1651], ["N", 0.0, 0.5, 0.1787], ["N", 0.1667, 0.8333, 0.1787], ["N", 0.0, 0.0, 0.1787], ["N", 0.1667, 0.3333, 0.1787], ["N", 0.3333, 0.6667, 0.1787], ["N", 0.3333, 0.1667, 0.1787], ["N", 0.5, 0.5, 0.1787], ["N", 0.6667, 0.8333, 0.1787], ["N", 0.5, 0.0, 0.1787], ["N", 0.6667, 0.3333, 0.1787], ["N", 0.8333, 0.6667, 0.1787], ["N", 0.8333, 0.1667, 0.1787], ["Ga", 0.0, 0.5, 0.2202], ["Ga", 0.1667, 0.8333, 0.2202], ["Ga", 0.0, 0.0, 0.2202], ["Ga", 0.1667, 0.3333, 0.2202], ["Ga", 0.3333, 0.6667, 0.2202], ["Ga", 0.3333, 0.1667, 0.2202], ["Ga", 0.5, 0.5, 0.2202], ["Ga", 0.6667, 0.8333, 0.2202], ["Ga", 0.5, 0.0, 0.2202], ["Ga", 0.6667, 0.3333, 0.2202], ["Ga", 0.8333, 0.6667, 0.2202], ["Ga", 0.8333, 0.1667, 0.2202], ["N", 0.1667, 0.6667, 0.2337], ["N", 0.3333, 1.0, 0.2337], ["N", 0.1667, 0.1667, 0.2337], ["N", 0.3333, 0.5, 0.2337], ["N", 0.5, 0.8333, 0.2337], ["N", 0.5, 0.3333, 0.2337], ["N", 0.6667, 0.6667, 0.2337], ["N", 0.8333, 1.0, 0.2337], ["N", 0.6667, 0.1667, 0.2337], ["N", 0.8333, 0.5, 0.2337], ["N", 0.0, 0.8333, 0.2337], ["N", 1.0, 0.3333, 0.2337], ["H", 0.3333, 1.0, 0.2553], ["H", 0.1667, 0.1667, 0.2553], ["H", 0.3333, 0.5, 0.2553], ["H", 0.5, 0.8333, 0.2553], ["H", 0.6667, 0.6667, 0.2553], ["H", 0.6667, 0.1667, 0.2553], ["H", 0.8333, 0.5, 0.2553], ["H", 0.0, 0.8333, 0.2553], ["H", 1.0, 0.3333, 0.2553], ["N", 0.213, 0.9167, 0.8026], ["Mg", 0.1783, 0.6915, 0.6969], ["N", 0.9929, 0.3813, 0.7444], ["O", 0.1705, 0.2188, 0.7274], ["N", 0.3558, 0.0598, 0.7375], ["N", 0.7969, 0.6346, 0.8065], ["O", 0.5308, 0.6074, 0.8433], ["Mg", 0.9901, 0.0522, 0.7121], ["Zr", 0.806, 0.3463, 0.9287], ["N", 0.9955, 0.5014, 0.9578], ["Mg", 0.8827, 0.1699, 0.89], ["O", 0.174, 0.3149, 0.961], ["Mg", 0.8325, 0.0399, 0.9429], ["O", 0.9615, 0.1727, 0.6841], ["Zr", 0.8394, 0.2381, 0.7684], ["O", 0.8228, 0.3473, 0.6829], ["Zr", 0.3343, 0.9854, 0.9372], ["N", 0.3383, 0.1575, 0.9567], ["Mg", 0.8416, 0.0132, 0.6556], ["Mg", 0.5194, 0.2285, 0.7574], ["Zr", 0.5203, 0.7378, 0.7619], ["O", 0.1625, 0.4443, 0.8285], ["Zr", 0.9278, 0.0068, 0.7753], ["Mg", 0.5845, 0.2321, 0.8793], ["N", 0.9996, 0.6942, 0.6826], ["Mg", 0.1799, 0.4093, 0.7266], ["Zr", 0.5231, 0.5479, 0.7114], ["O", 0.19, 0.0494, 0.6809], ["O", 0.3567, 0.8711, 0.6851], ["N", 0.5037, 0.275, 0.7966], ["O", 0.7598, 0.2405, 0.8885], ["Zr", 0.0086, 0.7504, 0.8231], ["Mg", 0.6711, 0.1792, 0.6555], ["Zr", 0.3482, 0.5357, 0.6565], ["N", 0.9892, 0.6119, 0.8511], ["O", 0.9096, 0.8538, 0.8452], ["Mg", 0.4834, 0.4299, 0.8627], ["O", 0.8271, 0.5609, 0.7419], ["Mg", 0.5151, 0.8504, 0.6586], ["O", 0.1633, 0.8356, 0.9624], ["O", 0.4906, 0.1744, 0.6829], ["Zr", 0.6911, 0.4135, 0.8131], ["O", 0.8138, 0.975, 0.9028], ["O", 0.8675, 0.0824, 0.7428], ["O", 0.1679, 0.8633, 0.6329], ["N", 0.2106, 0.8016, 0.9062], ["O", 0.4226, 0.0936, 0.849], ["O", 0.4581, 0.0747, 0.9045], ["Zr", 0.0989, 0.2402, 0.8268], ["Zr", 0.9503, 0.9219, 0.8893], ["Mg", 0.2904, 0.7843, 0.8085], ["O", 0.8762, 0.8762, 0.6852], ["Zr", 0.512, 0.347, 0.9375], ["O", 0.0008, 0.013, 0.6337], ["Zr", 0.1487, 0.6338, 0.8813], ["O", 0.8401, 0.6837, 0.6334], ["Mg", 0.4755, 0.7853, 0.9497], ["O", 0.3542, 0.6913, 0.6336], ["O", 0.5134, 0.3546, 0.7289], ["O", 0.8348, 0.1786, 0.635], ["O", 0.1978, 0.4961, 0.8995], ["O", 0.9295, 0.2443, 0.9304], ["O", 0.6637, 0.6915, 0.7381], ["O", 0.0286, 0.1719, 0.8652], ["O", 0.6785, 0.8556, 0.6357], ["Mg", 0.1701, 0.1723, 0.6501], ["O", 0.3098, 0.7497, 0.8506], ["N", 0.8408, 0.382, 0.7952], ["Zr", 0.998, 0.5579, 0.7588], ["O", 0.9869, 0.4899, 0.6337], ["N", 0.507, 0.6728, 0.6822], ["N", 0.1657, 0.3463, 0.6359], ["O", 0.5158, 0.8925, 0.7441], ["Mg", 0.3597, 0.9335, 0.8745], ["Zr", 0.1795, 0.9042, 0.7574], ["Zr", 0.717, 0.7457, 0.8258], ["O", 0.4074, 0.3473, 0.8995], ["Zr", 0.8797, 0.7253, 0.71], ["O", 0.6532, 0.0385, 0.6861], ["N", 0.9784, 0.883, 0.7478], ["O", 0.9636, 0.5311, 0.906], ["Zr", 0.8558, 0.5337, 0.6588], ["N", 0.7312, 0.8415, 0.7885], ["O", 0.4667, 0.9497, 0.9606], ["Mg", 0.6733, 0.6893, 0.6547], ["O", 0.1229, 0.1084, 0.7993], ["N", 0.5051, 0.513, 0.6335], ["O", 0.1386, 0.0602, 0.9052], ["Zr", 0.3223, 0.1958, 0.7116], ["O", 0.8534, 0.6614, 0.9633], ["N", 0.6991, 0.5413, 0.6857], ["Mg", 0.8197, 0.1879, 0.7084], ["N", 0.6578, 0.2966, 0.9587], ["Mg", 0.005, 0.8564, 0.6541], ["Zr", 0.1357, 0.4492, 0.94], ["Zr", 0.0128, 0.347, 0.659], ["O", 0.5026, 0.0118, 0.6347], ["O", 0.6755, 0.3482, 0.6339], ["O", 0.3065, 0.6223, 0.9606], ["Zr", 0.3307, 0.1322, 0.8177], ["O", 0.3711, 0.3701, 0.6832], ["O", 0.524, 0.5004, 0.9603], ["O", 0.0886, 0.6419, 0.7972], ["Mg", 0.0082, 0.4798, 0.8223], ["N", 0.961, 0.9805, 0.9587], ["O", 0.6749, 0.2067, 0.7371], ["Zr", 0.3297, 0.0059, 0.6552], ["O", 0.4117, 0.7104, 0.797], ["N", 0.3501, 0.1821, 0.6334], ["O", 0.6501, 0.4118, 0.8542], ["Mg", 0.2247, 0.23, 0.8836], ["O", 0.2945, 0.2735, 0.8429], ["O", 0.3805, 0.5554, 0.7402], ["N", 0.151, 0.7289, 0.7388], ["O", 0.6655, 0.8433, 0.9592], ["O", 0.9226, 0.1682, 0.7999], ["N", 0.8838, 0.7387, 0.9073], ["Mg", 0.7906, 0.6969, 0.7666], ["Zr", 0.5079, 0.3534, 0.6533], ["Mg", 0.7027, 0.3877, 0.7139], ["O", 0.1701, 0.4979, 0.6864], ["Mg", 0.7988, 0.7809, 0.9445], ["O", 0.6751, 0.4081, 0.9087], ["Zr", 0.0109, 0.6913, 0.9362], ["Mg", 0.82, 0.5495, 0.8823], ["Zr", 0.4955, 0.0072, 0.7144], ["Mg", 0.3578, 0.6073, 0.8332], ["Mg", 0.1467, 0.131, 0.9453]]}, "definitions": "The barrier for holes is the channel's valence edge less the insulator's, and that for electrons is the insulator's conduction edge less the channel's. By our own rule, the glass's valence edge passes over one filled level for every 20 anions, which in oxides usually puts it 0.2 to 0.7 eV under the highest, and with nitrogen can put it further. Its conduction edge passes over up to as many empty levels that are spread over fewer than ten atoms.", "run_times": ["r²SCAN and HSE06 on the channel's crystal (4 atoms): 11 s on 16 vCPUs (Intel Xeon).", "melt, quench and vibrations of the glass with PET-MAD, 6 runs (115 atoms): 2,137 to 2,238 s each on 4 vCPUs (AMD EPYC).", "r²SCAN relaxation of the glass in the DFT code, 6 runs (115 atoms): 210 to 1,038 s each on 16 vCPUs (AMD EPYC, Intel Xeon).", "levels of the glass in the DFT code, once with HSE06 and twice with dielectric-dependent PBE0, 6 runs (115 atoms): 276 to 487 s each on 16 vCPUs (AMD EPYC, Intel Xeon).", "melt and quench of the insulator on the channel with PET-MAD, 10 runs (296 atoms): 733 to 1,721 s each on 16 vCPUs (AMD EPYC, Intel Xeon).", "r²SCAN relaxation of the stack in the DFT code, 10 runs (386 atoms): 341 to 924 s each on 16 vCPUs (AMD EPYC, Intel Xeon)."]}